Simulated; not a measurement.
{"formula": "USi3", "space_group": "Pm-3m", "property": "relaxed structure and ground state", "method": {"name": "r²SCAN", "program": "dft", "spin_orbit_shift_from": {"band gap": "r²SCAN+SOC", "formation energy": "r²SCAN+SOC"}, "in_general": "The crystal is relaxed with density functional theory in a plane-wave PAW code, using r²SCAN, a meta-GGA functional, with spin. DFT starts from a learned potential's guess (PET-MAD or PET-OMat) where that lies near the starting structure, and from the starting structure too where the guess goes far. A few collinear magnetic orders are tried wherever a moment survives, and the relaxation keeps the starting symmetry unless such an order lowers it. All this is at 0 K, for perfectly ordered crystals, without zero-point energy, spin–orbit coupling, a Hubbard U or long-range dispersion forces.", "caveats": ["The moments on uranium are the spins alone, without the orbital moment, which opposes the spin and is usually as large or larger. The real moments on uranium, and their order, may be quite different, and in many such metals they vanish.", "DFT can miss strong correlation in the 5f bands of uranium, so the real states at the Fermi level may be quite different.", "In our tests, r²SCAN's volumes for metals with moments on uranium ran from 4% too small to 7% too large."]}, "notes": ["A partly filled 5f shell has several states in r²SCAN, and a calculation can end in one that is up to 0.1 eV per atom above the lowest, with another gap and another ranking of the magnetic orders. In our tests, r²SCAN's volumes for metals with moments on uranium ran from 4% too small to 7% too large.", "The moments on uranium are the spins alone, without the orbital moment, which opposes the spin and is usually as large or larger. The real moments on uranium, and their order, may be quite different, and in many such metals they vanish.", "Uranium has no stable isotope, so this crystal is radioactive."], "caution": "Some of these results are doubtful; see the notes after them.", "structure": {"cell": {"a": 4.026}, "sites": [["U", "1a", 0, 0, 0], ["Si", "3c", 0, 0.5, 0.5]], "relaxed_in": "r²SCAN", "starting_structure": "a measured one from the Crystallography Open Database", "before_relaxation": {"space_group": "Pm-3m", "cell": {"a": 4.036}, "sites": [["U", "1a", 0, 0, 0], ["Si", "3c", 0, 0.5, 0.5]]}}, "values": {"volume_Å3_per_atom": 16.31, "density_g_per_cm3": 8.2, "formation_energy_eV_per_atom": -0.307, "cohesive_energy_eV_per_atom": 5.17, "band_gap_eV": 0.0, "formation_energy_with_spin_orbit_eV_per_atom": -0.335, "band_gap_with_spin_orbit_eV": 0.0, "magnetic_order": "antiferromagnetic", "net_spin_moment_μB_per_formula_unit": 0.0, "largest_atomic_spin_moment_μB": 1.07}, "measured": ["Measured at an unlisted temperature: a = 4.036 Å (Fiz.-Khim. Splavov Tugoplavkikh Soedin. Toriem Uranom, page 123, 1972; COD 1539619). The relaxed volume is 0.7% smaller."], "notes_on_the_results": {"notes": ["Relaxed USi₃: space group Pm-3m, 4 atoms in the primitive cell, 16.31 Å³ per atom, 8.20 g/cm³", "Neighbours: U has 12 Si at 2.85 Å [cuboctahedron]. Si has 4 U at 2.85 Å and 8 Si at 2.85 Å [cuboctahedron].", "Formation energy: −0.307 eV per atom, from α-U (space group Cmcm) and Si (space group Fd-3m).", "Cohesive energy: 5.17 eV per atom, from free atoms. The elements' own are U 5.46, Si 4.67. U's measured enthalpy of sublimation is 5.5 eV (the OECD NEA's Chemical Thermodynamics). The method's error in an element's own can carry over to a compound's. The calculated values leave out spin–orbit coupling, which raises the cohesive energy of this crystal by 0.02 eV per atom, to 5.19. That estimate combines the change in its formation energy with those in the elements' own cohesive energies.", "Magnetism: antiferromagnetic, with no net moment. Spins are opposed in 1/3 of the U–U pairs at 4.03 Å and in 2/3 at 5.69 Å. The spins form alternating (100) layers, 4.0 Å apart. The moments within atomic spheres, whose radii are about 0.4 of each atom's shortest bond and so grow with it, are U ±1.07 μB. A first search missed these moments, which only some starts reach. DFT often gives such a metal moments that the real one lacks, so these may not be real.", "This is the lowest state found from six collinear starts. On the structure relaxed from parallel spins, rougher runs with fewer k-points give the states these energies in meV per U, by the share of U–U pairs that are opposed: this order (1/3 at 4.01 Å), −19.5; 2/3 at 4.01 Å, −5.9; no moments, 0. With each relaxed and with the full k-points, this state lies 34 meV per U below the state without moments.", "The fillings of the 5f orbitals in these states weren't compared, so some of the difference between them may not be a coupling of the spins. A test from parallel spins can end in the filling that they have here, and so can't rule that out.", "This order strains the crystal by up to 0.7%, which is averaged out in the structure above.", "Band gap (r²SCAN): none, so it is a metal. The density of states at the Fermi level, averaged over about 0.1 eV, is 0.46 per eV per atom. DFT can miss strong correlation in the 5f bands of uranium, so the real states at the Fermi level may be quite different.", "In r²SCAN it is a metal with spin–orbit coupling and without it. The coupling raises the density of states at the Fermi level by 0.26 per eV per atom, to 0.72.", "Spin moments in μB with the coupling (and without it, on the same k-mesh), given without their signs, and started from the ground state's own along c: U 0.72 (1.10). Orbital moments aren't counted.", "In r²SCAN the coupling lowers the formation energy by 0.028 eV per atom, to −0.335."]}, "run_times": {"this_calculation": ["r²SCAN single point, 12 runs: from 3 s (4 atoms, 500 k-points, light settings) to 39 s (8 atoms, 648 k-points, spin-polarised) on 4 vCPUs (AMD EPYC), summing to 2.6 min.", "r²SCAN relaxation, 4 runs (4 atoms): from 10 s (9×9×9 k-mesh, 5 steps) to 38 s (686 k-points, spin-polarised, 4 steps) on 4 vCPUs (AMD EPYC), summing to 1.8 min.", "r²SCAN relaxation (8 atoms, 294 k-points, spin-polarised, 5 steps): 29 s on 16 vCPUs (AMD EPYC).", "r²SCAN single point with band energies (8 atoms, 648 k-points, bands at 160 k-points, spin-polarised): 20 s on 16 vCPUs (AMD EPYC).", "r²SCAN single point with density of states (8 atoms, 144 k-points, 1,152-point k-mesh for the density of states, spin-polarised): 11 s on 16 vCPUs (AMD EPYC).", "r²SCAN+SOC single point with density of states (8 atoms, 144 k-points, 1,152-point k-mesh for the density of states): 91 s on 16 vCPUs (AMD EPYC).", "Together these used 58 vCPU-minutes."]}}